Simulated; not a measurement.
{"formula": "C11H12Cl4CuN2", "space_group": "C2/c", "property": "orbital make-up of the electronic states", "method": {"name": "r²SCAN+rVV10, with Löwdin's projections of the states", "program": "our DFT code", "known_error": "In our tests on 61 crystals, our DFT code and VASP agreed within 0.05 eV on a centre and 1 point on a share nine times in ten, but another choice of orbitals often changes a share by 10 to 60% of itself, and typically moves a centre by 0.1 eV, or by 0.3 for an early metal's d and 0.7 for a metal's p."}, "notes": ["Our DFT code projects the states on free atoms' orbitals, made orthogonal by Löwdin's method, and our own script averages over energy, so counts and shares are approximate.", "A shell's centre is the mean energy of the middle 80% of its filled states, over all its element's atoms, and its marks are the means around their 10% and 90% points. Its count includes its share of the bonds, so a formally empty shell has one too.", "What a shell has below the lowest energy that is counted, as in the 2s bands of N, O and F, is left out, so its count can be short.", "Energies are from the valence-band top, and states are counted down to −12 eV. A shell may have gaps between its marks, so its centre is a mean and needn't be a level. Weight in a distant band can pull a mark far out, and the centre too.", "The shares of the highest filled and the lowest empty state are means over any states that are degenerate with them. Those within 0.3 eV can differ, since a flatter band nearby can outweigh that state.", "The rest of the states lies in shells that aren't named, such as most elements' outer s, or in no orbital, as between the atoms. Most metals' empty p shells aren't projected on, so their neighbours' counts and shares take in part of that weight.", "The remaining notes are on the crystal's structure and ground state.", "r²SCAN binds monovalent Cu in halides too weakly against divalent Cu and the metal, by 0.3 to 0.5 eV for each Cu atom in our tests against measurement. So it makes the real CuCl, CuBr and CuI unstable, and halides with less Cu too stable.", "Without a U, the gap in r²SCAN+rVV10 of a compound with moments on an open d shell can be several times too narrow.", "r²SCAN+rVV10 can choose the wrong magnetic order, or give one to a crystal that really has none."], "caution": "The crystal's structure or ground state is in some doubt; see the notes after the results.", "values": {"filled_shells": {"N 2p": {"electrons_per_atom": 2.6, "centre_eV": -6.45, "lower_mark_eV": -9.9, "upper_mark_eV": -2.9}, "H 1s": {"electrons_per_atom": 0.6, "centre_eV": -6.26, "lower_mark_eV": -9.6, "upper_mark_eV": -4.2}, "Cu 3d": {"electrons_per_atom": 9.3, "centre_eV": -1.79, "lower_mark_eV": -3.3, "upper_mark_eV": -0.2}, "C 2p": {"electrons_per_atom": 2.7, "centre_eV": -5.52, "lower_mark_eV": -9.4, "upper_mark_eV": -2.2}, "Cl 3p": {"electrons_per_atom": 5.6, "centre_eV": -1.52, "lower_mark_eV": -3.2, "upper_mark_eV": -0.3}}, "shares_within_0.3_eV_of_the_valence_band_top_percent": {"Cl 3p": 59, "Cu 3d": 38, "C 2p": 1, "the rest": 2}, "shares_within_0.3_eV_of_the_conduction_band_bottom_percent": {"Cu 3d": 53, "Cl 3p": 43, "C 2p": 1, "the rest": 3}, "shares_of_the_highest_filled_state_percent": {"Cl 3p": 73, "Cu 3d": 23, "C 2p": 2, "the rest": 2}, "shares_of_the_lowest_empty_state_percent": {"Cu 3d": 53, "Cl 3p": 42, "C 2p": 1, "H 1s": 1, "the rest": 3}, "other_spins_edge_below_the_valence_band_top_eV": 0.08, "other_spins_edge_above_the_conduction_band_bottom_eV": 1.19, "top_and_bottom_have_opposite_spins": true}, "structure": {"cell": {"a": 9.6, "b": 9.782, "c": 14.878, "beta": 101.48}, "sites": [["N", "8f", 0.0357, 0.0125, 0.3326], ["H", "8f", 0.0913, 0.1358, 0.7452], ["H", "8f", 0.1186, 0.2306, 0.0458], ["H", "8f", 0.1198, 0.211, 0.5572], ["H", "8f", 0.1686, 0.0931, 0.1895], ["H", "8f", 0.1969, 0.4405, 0.489], ["H", "8f", 0.2406, 0.064, 0.8597], ["Cu", "4e", 0, 0.4953, 0.25], ["C", "4e", 0, 0.9276, 0.25], ["C", "8f", 0.036, 0.1675, 0.0641], ["C", "8f", 0.0656, 0.093, 0.1442], ["C", "8f", 0.0968, 0.1562, 0.4926], ["C", "8f", 0.1673, 0.0023, 0.3856], ["C", "8f", 0.1996, 0.0726, 0.4671], ["Cl", "8f", 0.0702, 0.3571, 0.8662], ["Cl", "8f", 0.1737, 0.3405, 0.2925]], "relaxed_in": "r²SCAN+rVV10", "starting_structure": "a measured one from the Crystallography Open Database"}, "ground_state": {"method": "r²SCAN+rVV10", "program": "our DFT code", "energy_above_hull_meV_per_atom": 210, "magnetic_order": "ferromagnetic", "kind_of_order_is_decided_in_this_method": false}, "notes_on_the_results": {"notes": ["The remaining notes are on the crystal's structure and ground state.", "Its volume ends 5% smaller than in the measured structure from which it began. The calculation leaves out thermal and zero-point expansion.", "The magnetic order is undecided, since the lowest states are too close to rank with confidence."]}, "run_times": {"this_property": ["Our DFT code, r²SCAN+rVV10 single point with density of states (60 atoms, 48 k-points, 256-point k-mesh for the density of states, spin-polarised): 7.8 min on 16 vCPUs (Intel Xeon)."]}}